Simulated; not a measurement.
{"formula": "Tl2Cr2GeSe6", "space_group": "C2/m", "property": "magnetic ground state among collinear orders", "method": {"name": "r²SCAN+rVV10", "program": "dft", "known_error": "On insulators without a U in our tests, it told rightly whether a magnet has a net moment or is an antiferromagnet in 124 of 135, missed measured ordered moments by 0.4 μB on average, and gave an order to 9 of 22 that really have none. Its competing phases and elements may have used any of our builds. Put on one zero, their energies agreed within 0.13 meV per atom in nine of ten, but about one magnetic run in fifty ended in another state."}, "notes": ["The moments are spins alone, and a site's is that within a sphere whose radius is about 0.4 of its atom's shortest bond.", "A label such as Se2 counts that element's sites, in the structure's order.", "The values with spin–orbit coupling rest on a further run, with no atom moved and the spins started along c. All the others leave it out."], "caution": "Some of these results are doubtful; see the notes after them.", "structure": {"cell": {"a": 6.41, "b": 11.07, "c": 7.954, "beta": 105.38}, "sites": [["Tl", "4g", 0, 0.1667, 0], ["Cr", "4h", 0, 0.332, 0.5], ["Ge", "2c", 0, 0, 0.5], ["Se", "4i", 0.2755, 0, 0.3175], ["Se", "8j", 0.2297, 0.1666, 0.6815]], "relaxed_in": "r²SCAN+rVV10", "starting_structure": "a calculated one from the Alexandria database"}, "values": {"magnetic_order": "antiferromagnetic", "kind_of_order_is_decided_in_this_method": true, "net_moment_μB_per_formula_unit": 0.0, "site_moments_μB": {"Cr": [2.85, -2.85], "Se2": [0.08, -0.08]}, "with_spin_orbit": {"sizes_of_spin_moments_μB": {"Cr": 2.85}}, "without_it_on_the_same_k_points": {"sizes_of_spin_moments_μB": {"Cr": 2.85}}, "list_of_orders": [{"order": "the ground state's order (spins opposed in none of the Cr–Cr pairs at 3.68 Å, all at 3.75 Å and none at 7.91 Å)", "energy_meV_per_magnetic_atom": -12.2}, {"order": "spins opposed in none of the Cr–Cr pairs at 3.68 Å, all at 3.75 Å and all at 7.91 Å", "energy_meV_per_magnetic_atom": -10.1}, {"order": "spins opposed in half of the Cr–Cr pairs at 3.68 Å, none at 3.75 Å and half at 7.91 Å", "energy_meV_per_magnetic_atom": -9.9}, {"order": "spins opposed in all of the Cr–Cr pairs at 3.68 Å, none at 3.75 Å and none at 7.91 Å", "energy_meV_per_magnetic_atom": -0.8}, {"order": "parallel spins", "energy_meV_per_magnetic_atom": 0}]}, "ground_state": {"method": "r²SCAN+rVV10", "program": "dft", "energy_above_hull_meV_per_atom": 36}, "notes_on_the_results": {"notes": ["By their coarse meshes of k-points, the list's energies can be several meV off.", "Spins are parallel out to 3.68 Å, and opposed in all of the Cr–Cr pairs at 3.72 Å. The spins form (010) layers 1.8 to 3.7 Å apart, two up and two down.", "This is the lowest state found from 11 collinear starts. The list's distances and energies, per Cr, are from rougher runs with fewer k-points, on the structure relaxed from parallel spins. With the two compared states relaxed and with the full k-points, this state lies 13.8 meV per Cr below parallel spins. The list leaves out further states, from +0.2 up.", "The ground state's band edges weren't searched for again with spin–orbit coupling, so its gap with that may be too wide.", "Calculated moments can open a gap as narrow as this crystal's in one that is really a metal, as r²SCAN's do in TaSe₂, though a real gap may also be wider."]}}